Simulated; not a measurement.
{"formula": "LaCu2In2", "space_group": "I4/mmm", "property": "Bader charges", "method": {"name": "r²SCAN, with Bader's analysis of the density", "program": "our DFT code", "known_error": "In our tests on over 100 crystals, our DFT code's and VASP's mean charges of an element differed by 0.01 e in the median, and by about 0.3 e at most, in perchlorates, where our DFT code's match a calculation with all the electrons."}, "notes": ["A Bader charge is not an oxidation state: in a salt it's usually smaller, and in an alloy it also counts how the atoms share the space.", "Our own script averages the atoms' charges, and gives any maximum of the density on a bond between two like atoms of a non-metal or metalloid to those atoms.", "Electrons between the atoms, as in an electride, count as an atom's unless the density has a maximum there."], "structure": {"cell": {"a": 4.341, "c": 11.329}, "sites": [["La", "2a", 0, 0, 0], ["Cu", "4e", 0, 0, 0.3934], ["In", "4d", 0, 0.5, 0.25]], "relaxed_in": "r²SCAN", "starting_structure": "a calculated one from the Alexandria database"}, "values": {"mean_charges_e": {"La": 1.55, "Cu": -0.63, "In": -0.15}, "mean_basin_volumes_Å3": {"La": 23.5, "Cu": 18.7, "In": 22.9}}, "ground_state": {"method": "r²SCAN", "program": "our DFT code", "energy_above_hull_meV_per_atom": 30, "magnetic_order": "none"}, "run_times": {"this_property": ["Our DFT code, r²SCAN single point with Bader charges (5 atoms, 864 k-points): 22 s on 4 vCPUs (Intel Xeon)."]}}